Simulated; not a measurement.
{"formula": "BaSrCoO4", "space_group": "P2_1/m", "property": "dielectric response", "method": {"name": "r²SCAN+U (U = 2.3 eV on Co) finite displacements for the vibrations and the Born charges, by forces and Berry phases, and HSE06 perturbation theory for the electronic permittivity, at 0 K, in its magnetic order and averaged over that order's domains", "program": "dft", "known_error": "In our tests of this method on magnetic insulators in which HSE06 gave a value, most of them with a U, the electronic permittivity was typically 5% from the measured one (12 crystals, whose mean errors reached 10%), and the static one typically 7% (15, many measured at room temperature, whose mean errors reached 21%)."}, "notes": ["Perturbation theory here doesn't take r²SCAN with spin, so the electronic permittivity is HSE06's, on the same structure.", "The indices and the reflectance, at normal incidence, hold well below the gap and above the vibrations, and the polarisability is by Clausius and Mossotti's relation. A single permittivity is a mean over directions, and the single index and the reflectance follow from the mean electronic permittivity. The principal indices are listed lowest first, and the birefringence is their spread.", "Tensors have x along a and y in the plane of a and b, and a Born tensor is that of the atom at its site's listed position, with a row for each direction of the field. An element's sites are numbered in the structure's order.", "The listed frequencies are harmonic, at Γ and transverse, with each degenerate set given once, and a negative one is imaginary. Stability away from Γ wasn't calculated.", "The remaining notes are on the crystal's structure and ground state.", "In our tests on oxides, the gap in r²SCAN with a U missed measured ones by 0.5 eV on average, and was about as often too wide as too narrow.", "r²SCAN+U can choose the wrong magnetic order, or give one to a crystal that really has none."], "values": {"static_permittivity": null, "electronic_permittivity": 3.69, "ionic_permittivity": null, "refractive_index": 1.92, "principal_refractive_indices": [1.891, 1.931, 1.941], "birefringence": 0.049, "reflectance_below_the_gap": 0.099, "electronic_polarisability_Å3_per_formula_unit": 13.2, "static_permittivity_tensor": null, "electronic_permittivity_tensor": [[3.73, 0, 0.01], [0, 3.58, 0], [0.01, 0, 3.76]], "born_charges_e": [{"site": "Ba", "mean": 2.89, "tensor": [[2.48, 0, 0.23], [0, 2.52, 0], [-0.1, 0, 3.67]]}, {"site": "Sr", "mean": 2.28, "tensor": [[2.74, 0, -0.49], [0, 2.29, 0], [-0.05, 0, 1.82]]}, {"site": "Co", "mean": 2.01, "tensor": [[2.17, 0, 0.07], [0, 1.95, 0], [0.18, 0, 1.9]]}, {"site": "O1", "mean": -1.71, "tensor": [[-1.43, 0, -0.42], [0, -1.21, 0], [-0.66, 0, -2.5]]}, {"site": "O2", "mean": -1.86, "tensor": [[-2.47, 0, 0.65], [0, -1.26, 0], [0.9, 0, -1.86]]}, {"site": "O3", "mean": -1.8, "tensor": [[-1.74, 0.21, -0.03], [0.22, -2.15, 0.02], [-0.13, 0.07, -1.51]]}], "infrared_active_frequencies_cm-1": [-48, 76, 85, 152, 159, 184, 191, 200, 217, 258, 285, 313, 330, 397, 614, 643, 670, 704], "permittivity_that_each_adds": null, "other_optical_frequencies_cm-1": [75, 78, 88, 92, 112, 132, 146, 163, 170, 204, 220, 221, 283, 311, 318, 347, 385, 616, 646, 659, 697], "highest_polar_longitudinal_frequency_cm-1": 731}, "structure": {"cell": {"a": 5.803, "b": 5.835, "c": 7.318, "beta": 108.9}, "sites": [["Ba", "2e", 0.2086, 0.25, 0.428], ["Sr", "2e", 0.2988, 0.25, 0.961], ["Co", "2e", 0.7378, 0.25, 0.8078], ["O", "2e", 0.9116, 0.25, 0.0573], ["O", "2e", 0.9333, 0.25, 0.6614], ["O", "4f", 0.4695, 0.5119, 0.2428]], "relaxed_in": "r²SCAN+U (U = 2.3 eV on Co)", "starting_structure": "a calculated one from the Alexandria database"}, "ground_state": {"method": "r²SCAN+U", "program": "dft", "energy_above_hull_meV_per_atom": 50, "magnetic_order": "antiferromagnetic"}, "notes_on_the_results": {"notes": ["The static permittivity is too unsure to count as a result. A vibration at Γ is imaginary, at 48i cm⁻¹, so in r²SCAN+U the crystal would distort, unless zero-point motion or heat holds it. The ions' response holds only at a minimum. Moving the atoms along the vibration at 48i cm⁻¹ would lower the space group to P2_1. From the electrons and the real vibrations alone, the static permittivity would be 14.4 along b, and from 10.6 to 11.4 in the plane of a and c, with a mean of 12.1. That leaves out a polar vibration that came out imaginary or at zero, so a real crystal's value may be far higher for a field along that vibration's dipole.", "The lowest optical vibration's kinetic energy is 49% O and 44% Sr, and the highest one's 96% O.", "By site, the lowest vibration's kinetic energy is 44% Sr and 41% O1.", "The structure's symmetry forbids piezoelectricity.", "For comparison, the crystal was relaxed again and calculated wholly in PBEsol, with a U of 3.32 eV on Co. Its volume there is 2.8% smaller, and its space group is P-1. Its gap on the k-mesh is then 1.24 eV. That gives a mean electronic permittivity of 4.63 and a static one of 21.6, with the lowest vibration at 30 cm⁻¹. That relaxation, and any run in PBEsol with phonons or Berry phases, count in this record's times, but not in its values."]}, "run_times": {"this_property": ["r²SCAN+U finite-difference Γ-point phonons with their ground state (28 atoms, 36 k-points, spin-polarised): 18 min on 16 vCPUs (Intel Xeon).", "r²SCAN+U single point with Berry-phase polarisation, 43 runs (28 atoms, 4×4×4 k-mesh, spin-polarised): 11 s to 2.1 min each on 16 vCPUs, summing to 60 min.", "HSE06 single point (28 atoms, 12 k-points, spin-polarised): 86 s on 16 vCPUs (Intel Xeon).", "HSE06 DFPT permittivity and Born charges with their ground state (28 atoms, 12 k-points, further k-points of its own for the field's response, spin-polarised): 22 min on 32 vCPUs (Intel Xeon).", "PBEsol+U single point, 2 runs (28 atoms, spin-polarised): 12 s (24 k-points) and 24 s (96 k-points) on 16 vCPUs.", "PBEsol+U relaxation (28 atoms, 24 k-points, spin-polarised, 9 steps): 24 s on 16 vCPUs (Intel Xeon).", "PBEsol+U single point with band energies, 2 runs (28 atoms, 96 k-points, spin-polarised): 40 s (bands at 31 k-points) and 2.7 min (bands at 120 k-points) on 16 vCPUs (Intel Xeon).", "PBEsol+U DFPT Γ-point phonons, permittivity and Born charges with their ground state (28 atoms, 60 k-points, further k-points of its own for the field's response, spin-polarised): 11 min on 16 vCPUs (Intel Xeon).", "Together these used 37 vCPU-hours."]}}